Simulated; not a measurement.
{"formula": "TlCuHfS3", "space_group": "Cmcm", "property": "Bader charges", "method": {"name": "r²SCAN, with Bader's analysis of the density", "program": "our DFT code", "known_error": "In our tests on over 100 crystals, our DFT code's and VASP's mean charges of an element differed by 0.01 e in the median, and by about 0.3 e at most, in perchlorates, where our DFT code's match a calculation with all the electrons."}, "notes": ["A Bader charge is not an oxidation state: in a salt it's usually smaller, and in an alloy it also counts how the atoms share the space.", "Our own script averages the atoms' charges, and gives any maximum of the density on a bond between two like atoms of a non-metal or metalloid to those atoms.", "The values leave out spin–orbit coupling.", "The remaining notes are on the crystal's structure and ground state.", "r²SCAN puts Cu's and Ag's filled d levels too high, so such a compound's gap is typically 0.6 to 1.1 eV too narrow, and can close."], "values": {"mean_charges_e": {"Tl": 0.69, "Cu": 0.45, "Hf": 2.22, "S": -1.12}, "mean_basin_volumes_Å3": {"Tl": 28.2, "Cu": 12.2, "Hf": 12.2, "S": 25.4}}, "structure": {"cell": {"a": 3.704, "b": 14.248, "c": 9.76}, "sites": [["Tl", "4c", 0, 0.2578, 0.25], ["Cu", "4c", 0, 0.5398, 0.25], ["Hf", "4a", 0, 0, 0], ["S", "4c", 0, 0.9409, 0.25], ["S", "8f", 0, 0.3795, 0.5486]], "relaxed_in": "r²SCAN", "starting_structure": "a calculated one from the Materials Project"}, "ground_state": {"method": "r²SCAN", "program": "our DFT code", "energy_above_hull_meV_per_atom": 0, "magnetic_order": "none"}, "run_times": {"this_property": ["Our DFT code, r²SCAN single point with Bader charges (12 atoms, 144 k-points): 23 s on 4 vCPUs (AMD EPYC)."]}}